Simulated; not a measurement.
{"formula": "CaIn2P2", "space_group": "P6_3/mmc", "property": "point defect", "of": {"defect": "interstitial H"}, "method": {"name": "r²SCAN supercell at one k-point, searched from several starting structures in PBEsol, corrected for its size, and set against HSE06's band edges", "program": "VASP 6.6.1, with our DFT code for the band edges and the permittivity, and pydefect 0.10.1 for the correction", "known_error": "Hydrogen's levels were 0.07 eV from measured ones on average in eight semiconductors; formation energies were 0.5 eV off for Schottky and Frenkel pairs, nearly all in halides, and a like calculation of neutral oxygen vacancies was 0.8 eV off."}, "notes": ["Charges from +1 to −1 were calculated, in a supercell of 70 atoms whose images lie 10.7 Å apart. There, at one mean-value k-point, away from Γ, VASP relaxed twelve defect structures with PBEsol, and then, with r²SCAN, the best at each charge that the defect held. A relaxation stops, often at its first step in the second functional, once it is predicted to gain under 4 meV more in the first or 8 meV in the second, and that gain is counted. One that runs out of steps may have up to 50 meV left. The size correction (after Kumagai and Oba) uses a static permittivity of 15.9 to 19.5 by axis.", "H₂ is taken as no richer than at 1000 K and 1 bar, and all else is at 0 K.", "Only its likeliest places were calculated, so a lower one may have been missed. Only the nearest neighbours are listed, so longer bonds may be left out."], "caution": "Some of these results are doubtful; see the notes after them.", "values": {"host_band_gap_eV": 1.12, "stable_charges": [1, -1], "further_charges_may_be_stable": true, "transition_levels": [{"charges": "+1/-1", "above_valence_band_eV": 0.46, "below_conduction_band_eV": 0.66}], "formation_energy_with_fermi_level_at_valence_band_top_eV": {"+1": 1.41, "-1": 2.33}, "formation_energy_with_fermi_level_in_mid_gap_eV": 1.77, "growth_for_these_energies": {"favours_the_defect": "most", "chemical_potentials_from_elements_at_0_K_eV": {"H": -0.71}, "in_equilibrium_with": ["H₂ gas at 1000 K and 1 bar"]}}, "structure": {"cell": {"a": 4.048, "c": 17.479}, "sites": [["Ca", "2a", 0, 0, 0], ["In", "4f", "1/3", "2/3", 0.1701], ["P", "4f", "1/3", "2/3", 0.6027]], "relaxed_in": "r²SCAN", "starting_structure": "a measured one from the Crystallography Open Database"}, "ground_state": {"method": "r²SCAN", "program": "our DFT code", "energy_above_hull_meV_per_atom": 0, "magnetic_order": "none"}, "notes_on_the_results": {"notes": ["Aligned by the mean electrostatic potential, HSE06's valence-band top lies 0.17 eV below r²SCAN's, and its conduction-band bottom 0.10 eV above r²SCAN's, whose gap is 0.84 eV with the supercell's settings. Unless it is said below, a deep level stays put while those edges move, so its depth changes by that edge's shift.", "The level (+1/−1) is where those two charges cross, but the charge 0 may be stable between them, since the search for a trapped hole found only one that has at most a quarter of its orbital on any one atom, and whose depth this method can't give. The charge of +1 may not be stable at all, since the state at a charge of 0 may lie lower.", "At a charge of +1, it has 1 P at 1.47 Å. At a charge of −1, it has 3 In at 2.12 to 2.39 Å.", "These further numbers aren't settled. A state at a charge of 0 isn't counted, since a carrier might trap itself more deeply. If it is counted, then by r²SCAN's own states, at +1, 0 and −1, the metastable (0/−1) lies 0.04 eV above the valence-band top. At a charge of 0 the search for a trapped hole found one that is bound by 0.02 eV, but only 18% of it lies on its leading atom. The distortion that traps the hole costs 0.42 eV, so that its light would peak at 0.68 eV.", "The remaining notes are on the crystal's structure and ground state.", "At its size, the gap in r²SCAN is typically 20 to 40% too narrow, by our tests, and can be under half the real one."]}, "run_times": {"this_property": ["Our DFT code, r²SCAN single point (10 atoms, 72 k-points): 11 s on 4 vCPUs (Intel Xeon Platinum 8488C).", "Our DFT code, HSE06 single point with band energies (10 atoms, 98 k-points, bands at 3 k-points): 84 s on 16 vCPUs (AMD EPYC).", "Our DFT code, r²SCAN single point with band energies (10 atoms, 98 k-points, bands at 4 k-points): 9 s on 4 vCPUs (AMD EPYC).", "Our DFT code, r²SCAN DFPT Γ-point phonons, permittivity and Born charges with their ground state (10 atoms, 128 k-points, further k-points of its own for the field's response): 95 s on 16 vCPUs (Intel Xeon).", "pydefect, finite-size charge corrections, 29 runs: 2 to 4 s each on 4 vCPUs, summing to 67 s.", "Its runs, timed or not, include those on the perfect crystal, and any on an element, but not those behind its hull of competing phases."]}}